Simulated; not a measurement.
{"formula": "La2Pd2Te", "space_group": "P4/mbm", "property": "relaxed structure and formation energy", "method": {"name": "r²SCAN+rVV10", "program": "dft"}, "notes": ["A learned potential took the relaxation's first steps, and DFT finished it. No distortion of lower symmetry was looked for, except any that an order of spins or orbitals brings, so the crystal may be unstable against one.", "The values with spin–orbit coupling rest on a further run, with no atom moved. All the others leave it out.", "The hull is built from a list of measured and predicted phases of these elements, in the same method. Most of those were relaxed by a learned potential and then loosely by DFT, which in a few left the potential's cell as it was.", "In our tests the cohesive energies of 22 transition metals missed by 0.4 eV per atom on average, and a compound carries its elements' errors in proportion.", "The states at the Fermi level are averaged over about 0.1 eV.", "Our list of phases has no other structure of this formula, so none was compared."], "structure": {"cell": {"a": 7.896, "c": 3.949}, "sites": [["La", "4g", 0.1792, 0.6792, 0], ["Pd", "4h", 0.3779, 0.8779, 0.5], ["Te", "2b", 0, 0, 0.5]], "relaxed_in": "r²SCAN+rVV10", "before_relaxation": {"source": "a calculated one from the Alexandria database", "space_group": "P4/mbm", "cell": {"a": 7.959, "c": 3.983}, "sites": [["La", "4g", 0.1785, 0.6785, 0], ["Pd", "4h", 0.3774, 0.8774, 0.5], ["Te", "2b", 0, 0, 0.5]]}}, "values": {"formation_energy_eV_per_atom": -1.145, "energy_above_hull_meV_per_atom": 99, "cohesive_energy_eV_per_atom": 5.12, "band_gap_eV": 0.0, "states_at_fermi_level_per_eV_per_atom": 0.31, "unenhanced_sommerfeld_coefficient_mJ_per_K2_per_mol_of_atoms": 0.73, "density_g_per_cm3": 8.34, "volume_Å3_per_atom": 24.63, "magnetic_order": "none", "formation_energy_with_spin_orbit_eV_per_atom": -1.14, "band_gap_with_spin_orbit_eV": 0.0, "states_at_fermi_level_with_spin_orbit_per_eV_per_atom": 0.31, "dimensions_of_bonding": 3, "is_polar": false, "nearest_neighbours_Å": {"Pd–Pd": 2.73, "La–Pd": 2.97, "Pd–Te": 3.14}, "neighbours": {"La": "6 Pd (2 at 2.97 and 4 at 3.12 Å), 4 Te at 3.51 Å and 7 La (2 at 3.95, 1 at 4.00 and 4 at 4.10 Å)", "Pd": "1 Pd at 2.73 Å, 6 La (2 at 2.97 and 4 at 3.12 Å) and 2 Te at 3.14 Å", "Te": "4 Pd at 3.14 Å and 8 La at 3.51 Å"}, "lowest_mixture_of_other_formulas": [{"formula": "La3Pd5", "space_group": "Fdd2", "share_of_atoms": 0.4, "formation_energy_eV_per_atom": -0.858, "structure_is_by_analogy": true}, {"formula": "LaTe", "space_group": "Fm-3m", "share_of_atoms": 0.4, "formation_energy_eV_per_atom": -1.842, "structure_is_from": "the Materials Project"}, {"formula": "LaPd3", "space_group": "Pm-3m", "share_of_atoms": 0.2, "formation_energy_eV_per_atom": -0.818, "structure_is_from": "the Materials Project"}], "energy_above_that_mixture_meV_per_atom": 99}, "notes_on_the_results": {"notes": ["Through its 4 Te, La shares edges with 8 La, and corners with 12 La (La–Te–La 108 to 180°). That count leaves out Pd.", "The formation energy is relative to double hcp La, fcc Pd (ferromagnetic in r²SCAN+rVV10, unlike the real metal; the moments lower that metal by about 10 meV per Pd atom) and trigonal Te.", "No lower state came from starting with parallel spins. The first, coarse run had moments, which died in the relaxation."], "on_the_method": {"known_error": "On compounds with a large volume per atom in our tests, it missed measured formation enthalpies by 0.06 eV per atom and volumes by 1.7% on average. Its competing phases and elements may have used any of our builds. Put on one zero, their energies agreed within 0.13 meV per atom in nine of ten, but about one magnetic run in fifty ended in another state."}}, "run_times": {"relaxation_and_ground_state": ["The learned potential PET-MAD, first guess at the structure, which DFT may not use (10 atoms): 11 s on 4 vCPUs (AMD EPYC).", "r²SCAN+rVV10 single point, 5 runs (10 atoms): from 10 s (160 k-points, light settings) to 19 s (32 k-points, spin-polarised) on 4 vCPUs (AMD EPYC), summing to 80 s.", "r²SCAN+rVV10 relaxation (10 atoms, 160 k-points, spin-polarised, 5 steps): 19 s on 16 vCPUs (AMD EPYC).", "r²SCAN+rVV10 single point with band energies (10 atoms, 180 k-points, bands at 109 k-points): 14 s on 16 vCPUs (AMD EPYC).", "r²SCAN+rVV10 single point with density of states (10 atoms, 108 k-points, 864-point k-mesh for the density of states): 13 s on 16 vCPUs (AMD EPYC).", "r²SCAN+rVV10+SOC single point with density of states (10 atoms, 108 k-points, 864-point k-mesh for the density of states): 27 s on 16 vCPUs (AMD EPYC).", "Together these used 26 vCPU-minutes."]}}